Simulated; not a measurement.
{"formula": "SrMg3Si2", "space_group": "C2/m", "property": "plasma frequency and Fermi velocity", "method": {"name": "r²SCAN", "program": "The DFT code and BoltzTraP2 26.3.1", "known_error": "In our tests on 28 metals, its plasma frequencies missed the measured ones by 13% in the median and were mostly too high, most of all in the magnets Fe and FeSn, at 1.7 and 2.6 times the measured."}, "notes": ["BoltzTraP2 interpolated the bands from 1130 irreducible k-points. The sums over the Fermi surface are at 300 K, without spin–orbit coupling. The plasma frequency is Drude's, unscreened. All electrons are taken to have one mean free path λ, which isn't calculated. Correlations that make electrons heavier are left out."], "structure": {"cell": {"a": 17.832, "b": 4.351, "c": 10.921, "beta": 104.17}, "sites": [["Sr", "2a", 0, 0, 0], ["Sr", "4i", 0.1545, 0, 0.7039], ["Mg", "2d", 0, 0.5, 0.5], ["Mg", "4i", 0.0432, 0, 0.3417], ["Mg", "4i", 0.2143, 0, 0.3933], ["Mg", "4i", 0.323, 0, 0.027], ["Mg", "4i", 0.3759, 0, 0.7879], ["Si", "4i", 0.1969, 0, 0.1359], ["Si", "4i", 0.3571, 0, 0.5346], ["Si", "4i", 0.4675, 0, 0.2117]], "relaxed_in": "r²SCAN", "starting_structure": "a calculated one from the Alexandria database"}, "values": {"plasma_frequency_eV": 2.49, "rms_fermi_velocity_1e5_m_per_s": 4.4, "resistivity_times_mean_free_path_1e-16_ohm_m2": 37.5, "lowest_plasma_frequency_eV": 1.22, "highest_plasma_frequency_eV": 2.96, "resistivity_times_mean_free_path_along_best_axis_1e-16_ohm_m2": 27.8, "resistivity_times_mean_free_path_along_worst_axis_1e-16_ohm_m2": 123}, "ground_state": {"method": "r²SCAN", "program": "dft", "energy_above_hull_meV_per_atom": 52, "magnetic_order": "none"}, "notes_on_the_results": {"notes": ["The plasma frequency is 2.96 eV along b, 2.89 at 18° from [101] and 1.22 at 10° from [10−1], with a root mean square of 2.49. On their own k-mesh, these sums have 0.28 states per eV and atom at the Fermi level.", "The resistivity times λ is 123 × 10⁻¹⁶ Ω m² at 10° from [10−1] and 27.8 across that direction, with a harmonic mean of 37.5."]}, "run_times": {"this_property": ["r²SCAN single point with band energies, 7 runs (18 atoms, 120 k-points): from 15 s (bands at 60 k-points) to 60 s (bands at 1,130 k-points) on 16 vCPUs (AMD EPYC), summing to 3.6 min.", "BoltzTraP2, band interpolation and Boltzmann transport, 4 runs (18 atoms, 7 bands): from 2 s (60 irreducible k-points) to 6 s (1,130 irreducible k-points) on 4 vCPUs (Intel Xeon), summing to 13 s.", "Together these used 59 vCPU-minutes."]}}